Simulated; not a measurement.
{"formula": "MoOF", "space_group": "P3m1", "property": "spontaneous polarisation and its reversal", "method": {"name": "r²SCAN+U+rVV10 (U = 2.7 eV on Mo), with a search for a non-polar structure from which the Berry phase could be followed, at 0 K", "program": "Our DFT code, with our own scripts for that search", "known_error": "The error of these figures isn't known, since our tests against measurement counted no such run."}, "notes": ["References were sought only in the cell of the crystal's magnetic order. An antipolar order that needs a larger cell wasn't tried, and could lie far lower, even below the crystal.", "The remaining notes are on the crystal's structure and ground state.", "In r²SCAN+U, our DFT code puts Mo₂O₃, of which our lists have no measured sample, 0.2 eV per Mo below a mixture of Mo and MoO₂, with the metal at its fitted energy. VASP, whose U acts on other orbitals, puts it 0.1 eV above. So the energy of a reaction in which trivalent Mo changes its valence is unsure by a few tenths of an eV per Mo, which can bear on the energy above the hull.", "r²SCAN+U+rVV10 can choose the wrong magnetic order, or give one to a crystal that really has none."], "caution": "Some of these results are doubtful; see the notes after them.", "values": {"spontaneous_polarisation_μC_per_cm2": null, "switching_barrier_upper_bound_meV_per_atom": null, "polar_well_depth_upper_bound_meV_per_atom": null, "ideal_switching_field_upper_bound_MV_per_cm": null}, "structure": {"cell": {"a": 3.326, "c": 3.976}, "sites": [["Mo", "1a", 0, 0, 0], ["O", "1b", "1/3", "2/3", 0.1972], ["F", "1c", "2/3", "1/3", 0.7397]], "relaxed_in": "r²SCAN+U+rVV10 (U = 2.7 eV on Mo)", "starting_structure": "a calculated one from the Alexandria database"}, "ground_state": {"method": "r²SCAN+U+rVV10", "program": "our DFT code", "energy_above_hull_meV_per_atom": 191, "magnetic_order": "antiferromagnetic"}, "notes_on_the_results": {"notes": ["No polarisation or barrier is given. The reference is a non-polar structure halfway to the reversed crystal, but it came out with no gap, or one under 0.15 eV, which in a magnet may be a failing of the calculation. Each atom is taken straight to a nearby place of its kind in the reversed copy, so routes on which a group turns far, and most on which layers slide, aren't tried.", "Relaxed with its symmetry held, the reference has space group P-6m2, and came out 562 meV per atom above the crystal.", "With its own axes and origin, it has a = 3.511 Å and c = 3.208 Å, with Mo at 1a (0, 0, 0), O at 1c (1/3, 2/3, 0) and F at 1f (2/3, 1/3, 0.5).", "The reference lies so high that it says little of how firmly the crystal is polar, and no depth is given for the polar well.", "The search went on to far references, which take a large shear, or a shift of over 1.2 Å for some atom or 0.56 Å as a root mean square, but any that DFT was given couldn't be relaxed, or changed too far as it relaxed.", "The remaining notes are on the crystal's structure and ground state.", "Another structure of this formula, one built by analogy with a form of CrOF, in space group P2_1/c, lies 119 meV per atom below the crystal.", "A U works against bonds between atoms of Mo or W, and favours moments in their place. In this crystal, atoms of Mo or W have moments, and their polyhedra share edges or faces. Not all such neighbours really bond. But if these do, their moments, their couplings and the gap may be false, and a form with shorter bonds may be more stable. An oxide may also seem much more stable than it is: of 36 with such moments, the U lowered the energy above the hull in 28, and by over 100 meV per atom in 11.", "The gap in r²SCAN+U+rVV10 may be too narrow, but a U on Mo or W can also open a gap in a crystal that is really a metal."]}, "run_times": {"this_property": ["Our DFT code, r²SCAN+U+rVV10 relaxation, 3 runs (6 atoms, spin-polarised): from 18 s (147 k-points, 12 steps) to 26 s (405 k-points, 6 steps) on 4 vCPUs (Intel Xeon), summing to 67 s.", "Our DFT code, r²SCAN+U+rVV10 relaxation, 9 runs (6 atoms, spin-polarised): from 7 s (700 k-points, 6 steps) to 22 s (1,078 k-points, 5 steps) on 16 vCPUs (AMD EPYC), summing to 1.9 min.", "Our DFT code, r²SCAN+U+rVV10 single point (6 atoms, 1,764 k-points, spin-polarised): 16 s on 4 vCPUs (Intel Xeon).", "The learned potential PET-OMat, screening of polarisation-switching paths (6 atoms, 2 paths): 13 s on 4 vCPUs (Intel Xeon).", "Together these used 36 vCPU-minutes."]}}